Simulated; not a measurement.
{"material": "amorphous Ga₀.₆Sr₀.₄O₁.₃ on GaN", "family": "amorphous insulators on GaN and silicon carbide", "design": {"channel": "GaN", "host": "Ga", "guest": "Sr", "share": 0.4, "nitrogen": 0}, "what": "one cell of amorphous Ga₀.₆Sr₀.₄O₁.₃", "formula": "Ga30Sr20O65", "method": "Quenched from the melt with the learned potential PET-MAD, which also gave the vibrations, and relaxed with its cell in r²SCAN (our DFT code). The gap with vibrations is from one snapshot, so its difference from the gap at rest is noisy. A gap is at Γ. It passes over one filled level for every 20 anions, and up to as many empty ones that are spread over fewer than ten atoms. The optical permittivity is from r²SCAN in VASP.", "check_against_measurements": {"summary": "Barriers for holes were compared with 18 photoemission values from three groups, mostly of simple oxides on GaN. A change of insulator within one group's values was 0.63 eV off, against 1.03 eV for predicting no change, but among the metal oxides alone it was hardly better than predicting no change. Barriers for electrons failed the same check (1.6 eV off, no better than no change), and oxynitrides, the interface's own dipole and the other properties are unchecked.", "properties": {"barrier for holes": {"bar": "missed, with an error in a change of 0.63 eV, where 0.5 was allowed and predicting no change gives 1.03", "least_change_taken_as_resolved": "0.65 eV"}}, "failed": {"barrier for electrons": "an error in a change of 1.63 eV, against a bar of 0.50 and 1.60 for predicting no change"}}, "known_limit": "Against 12 measured cases on GaN and SiC, ten of this method's conduction edges were within about 0.8 eV, as often high as low. MgO's was about 3 eV too low, and that of an oxide of Al and Ti 1.5 eV too high. So a change in the barrier for electrons between insulators was no better than predicting none.", "caveats": ["By our own rule, a cell is partly crystallised if its cations' strongest Bragg peak is over half a perfect crystal's. Glassy ones have 0.15 to 0.4 of it, and some lie between.", "The hybrid's gaps of these glasses can miss those of real films by about 2 eV either way. Silica's is 9.9 eV against a measured 8.9 (Afanas'ev and Stesmans, 2000), and MgO's barriers on GaN are 2.3 eV for holes and 0.1 for electrons, against a measured 1.2 and 2.8 (Supardan and colleagues, 2019)."], "quench_ps": 14.1, "partly_crystallised": false, "density_g_cm3": 4.668, "optical_permittivity_zz": 3.152, "gap_ev": {"r2scan": 2.719, "hse06": 3.774, "dielectric_dependent_pbe0": 5.131, "dielectric_dependent_pbe0_with_vibrations": 4.901}, "cations": {"Ga": {"anions_around": 4.133, "median_bond_angstrom": 1.85}, "Sr": {"anions_around": 6.55, "median_bond_angstrom": 2.604}}, "largest_force_left_ev_angstrom": 0.026, "structure_from_learned_potential": {"lattice_angstrom": [[12.056, 0.0, 0.0], [0.0, 12.056, 0.0], [0.0, 0.0, 12.056]], "sites_fractional": [["O", 0.7088, 0.994, 0.4344], ["Sr", 0.7407, 0.8305, 0.153], ["Sr", 0.3503, 0.6547, 0.8712], ["O", 0.1033, 0.1109, 0.4038], ["Sr", 0.8939, 0.0884, 0.3681], ["O", 0.5252, 0.0368, 0.5697], ["Sr", 0.5779, 0.2736, 0.2437], ["Ga", 0.5478, 0.2282, 0.914], ["O", 0.9577, 0.7037, 0.5252], ["O", 0.3207, 0.7531, 0.0672], ["O", 0.9813, 0.3576, 0.2786], ["O", 0.5789, 0.5275, 0.286], ["O", 0.8099, 0.51, 0.3788], ["O", 0.6947, 0.7114, 0.313], ["O", 0.383, 0.6956, 0.6471], ["Sr", 0.7792, 0.7984, 0.4755], ["Sr", 0.2225, 0.7013, 0.2533], ["O", 0.0168, 0.9372, 0.6999], ["O", 0.7714, 0.6294, 0.6161], ["Sr", 0.2987, 0.9263, 0.9504], ["Ga", 0.0356, 0.2513, 0.1806], ["Ga", 0.2496, 0.3676, 0.2892], ["Ga", 0.7217, 0.5608, 0.2455], ["Sr", 0.5825, 0.6931, 0.6883], ["Ga", 0.0545, 0.6701, 0.8918], ["O", 0.4596, 0.8332, 0.8505], ["Ga", 0.944, 0.652, 0.1307], ["Ga", 0.4462, 0.7814, 0.146], ["Ga", 0.5222, 0.0527, 0.0747], ["Sr", 0.1694, 0.4505, 0.0264], ["O", 0.498, 0.0813, 0.3494], ["O", 0.5463, 0.5646, 0.8418], ["O", 0.428, 0.7018, 0.277], ["O", 0.1258, 0.8087, 0.8955], ["O", 0.0136, 0.2975, 0.0321], ["Ga", 0.6953, 0.0344, 0.5816], ["O", 0.3118, 0.9761, 0.3673], ["O", 0.4768, 0.3113, 0.8057], ["O", 0.9404, 0.8073, 0.116], ["Sr", 0.0414, 0.5067, 0.4116], ["O", 0.6785, 0.1523, 0.8758], ["Ga", 0.704, 0.2709, 0.5093], ["O", 0.8526, 0.9859, 0.9769], ["O", 0.0964, 0.3412, 0.8033], ["Ga", 0.0924, 0.238, 0.9165], ["O", 0.0124, 0.6626, 0.271], ["O", 0.7467, 0.4057, 0.186], ["O", 0.5544, 0.2756, 0.4818], ["Sr", 0.031, 0.9849, 0.0632], ["Ga", 0.8331, 0.3703, 0.3038], ["Ga", 0.0977, 0.7523, 0.5218], ["Ga", 0.1069, 0.0608, 0.72], ["O", 0.4001, 0.3638, 0.3006], ["O", 0.8184, 0.4048, 0.8659], ["O", 0.0256, 0.5958, 0.0208], ["Ga", 0.2619, 0.6208, 0.608], ["O", 0.7648, 0.1649, 0.6011], ["Ga", 0.5614, 0.9591, 0.4164], ["Ga", 0.7215, 0.5279, 0.5099], ["O", 0.7656, 0.2516, 0.37], ["O", 0.5341, 0.8177, 0.4548], ["Sr", 0.8522, 0.877, 0.8075], ["Sr", 0.7467, 0.5746, 0.9179], ["O", 0.1548, 0.8864, 0.4991], ["O", 0.2536, 0.4736, 0.6523], ["Ga", 0.1824, 0.2072, 0.4924], ["Ga", 0.4895, 0.4375, 0.8996], ["O", 0.071, 0.0981, 0.8663], ["O", 0.5772, 0.5848, 0.5003], ["O", 0.2241, 0.5024, 0.221], ["O", 0.2491, 0.0352, 0.1186], ["O", 0.8784, 0.8916, 0.3345], ["Sr", 0.2922, 0.2744, 0.7436], ["O", 0.616, 0.9436, 0.9914], ["Ga", 0.5543, 0.6729, 0.3664], ["O", 0.5685, 0.727, 0.0726], ["Sr", 0.5503, 0.0021, 0.7853], ["O", 0.1493, 0.7212, 0.6671], ["O", 0.748, 0.3965, 0.5774], ["Sr", 0.7975, 0.3018, 0.0203], ["O", 0.1598, 0.5706, 0.8448], ["O", 0.2391, 0.9649, 0.7384], ["O", 0.2436, 0.244, 0.9549], ["Sr", 0.4313, 0.5154, 0.1591], ["O", 0.9328, 0.6838, 0.7979], ["Ga", 0.7261, 0.0561, 0.987], ["O", 0.1242, 0.1833, 0.6343], ["O", 0.9611, 0.1235, 0.1872], ["Ga", 0.4624, 0.1544, 0.4837], ["O", 0.468, 0.9358, 0.167], ["Ga", 0.5806, 0.7983, 0.9379], ["O", 0.7957, 0.622, 0.123], ["O", 0.5689, 0.3492, 0.0082], ["O", 0.6569, 0.1243, 0.1092], ["O", 0.9996, 0.4952, 0.641], ["O", 0.1974, 0.6425, 0.4666], ["Ga", 0.16, 0.9743, 0.374], ["Ga", 0.1195, 0.4743, 0.7346], ["Ga", 0.9199, 0.6261, 0.6561], ["Ga", 0.2838, 0.1815, 0.0861], ["O", 0.3629, 0.4822, 0.9717], ["Ga", 0.9838, 0.817, 0.2662], ["O", 0.4559, 0.1016, 0.9413], ["O", 0.6978, 0.7588, 0.8558], ["Sr", 0.8843, 0.3237, 0.7129], ["O", 0.1841, 0.3476, 0.4277], ["O", 0.3328, 0.2025, 0.5406], ["Sr", 0.4284, 0.4308, 0.483], ["Sr", 0.3499, 0.8806, 0.5588], ["Ga", 0.1333, 0.8499, 0.7478], ["O", 0.1172, 0.8867, 0.2577], ["O", 0.1927, 0.2655, 0.185], ["Ga", 0.3667, 0.0319, 0.24], ["O", 0.7067, 0.9178, 0.6718], ["O", 0.4212, 0.1581, 0.1577]]}, "structure_after_r2scan": {"lattice_angstrom": [[12.384, 0.19, -0.153], [0.19, 12.096, 0.227], [-0.153, 0.227, 11.608]], "sites_fractional": [["O", 0.6999, 0.9907, 0.4391], ["Sr", 0.7251, 0.8465, 0.1646], ["Sr", 0.3415, 0.6613, 0.8717], ["O", 0.1294, 0.1298, 0.3661], ["Sr", 0.8783, 0.0831, 0.3807], ["O", 0.541, 0.0467, 0.5826], ["Sr", 0.5792, 0.3134, 0.233], ["Ga", 0.5399, 0.2316, 0.8903], ["O", 0.9577, 0.7017, 0.5185], ["O", 0.3276, 0.7637, 0.0718], ["O", 0.9846, 0.3558, 0.2795], ["O", 0.585, 0.5283, 0.2699], ["O", 0.8126, 0.5079, 0.3751], ["O", 0.689, 0.7118, 0.327], ["O", 0.3811, 0.661, 0.6349], ["Sr", 0.782, 0.8003, 0.484], ["Sr", 0.2159, 0.7248, 0.2467], ["O", 0.0159, 0.9426, 0.7226], ["O", 0.7737, 0.6247, 0.6122], ["Sr", 0.2968, 0.9396, 0.9501], ["Ga", 0.0603, 0.2336, 0.2188], ["Ga", 0.2573, 0.3878, 0.3048], ["Ga", 0.7217, 0.5718, 0.2441], ["Sr", 0.5801, 0.6761, 0.6915], ["Ga", 0.0591, 0.6628, 0.8892], ["O", 0.4692, 0.8184, 0.8507], ["Ga", 0.9326, 0.6709, 0.1167], ["Ga", 0.4517, 0.792, 0.1494], ["Ga", 0.5184, 0.0784, 0.0828], ["Sr", 0.1607, 0.4479, 0.0413], ["O", 0.4695, 0.0566, 0.3695], ["O", 0.5275, 0.5586, 0.8546], ["O", 0.4308, 0.7141, 0.2894], ["O", 0.1444, 0.788, 0.9011], ["O", 0.0418, 0.2628, 0.0473], ["Ga", 0.7037, 0.0362, 0.594], ["O", 0.2968, 0.9304, 0.3454], ["O", 0.4585, 0.3267, 0.7898], ["O", 0.9192, 0.8276, 0.0879], ["Sr", 0.0416, 0.5175, 0.3985], ["O", 0.6524, 0.1485, 0.8378], ["Ga", 0.7083, 0.2676, 0.5017], ["O", 0.8607, 0.065, 0.9487], ["O", 0.0886, 0.324, 0.7957], ["Ga", 0.1167, 0.2307, 0.9215], ["O", 0.0084, 0.6846, 0.2584], ["O", 0.7567, 0.4154, 0.1658], ["O", 0.5617, 0.2687, 0.4717], ["Sr", 0.0222, 0.0132, 0.0516], ["Ga", 0.8391, 0.3744, 0.2937], ["Ga", 0.0877, 0.7608, 0.5122], ["Ga", 0.1189, 0.051, 0.7181], ["O", 0.4026, 0.3909, 0.323], ["O", 0.8217, 0.3801, 0.8882], ["O", 0.0177, 0.5966, 0.0228], ["Ga", 0.251, 0.6098, 0.601], ["O", 0.7849, 0.1568, 0.5853], ["Ga", 0.5587, 0.9505, 0.4462], ["Ga", 0.7273, 0.5226, 0.5091], ["O", 0.764, 0.2586, 0.3561], ["O", 0.5333, 0.8089, 0.485], ["Sr", 0.8409, 0.8621, 0.8407], ["Sr", 0.716, 0.5243, 0.9561], ["O", 0.1177, 0.9026, 0.4808], ["O", 0.2384, 0.4638, 0.6471], ["Ga", 0.1917, 0.2102, 0.4833], ["Ga", 0.4629, 0.4353, 0.9075], ["O", 0.1302, 0.0882, 0.8745], ["O", 0.5814, 0.5698, 0.5023], ["O", 0.2157, 0.5205, 0.2308], ["O", 0.2591, 0.0524, 0.1274], ["O", 0.8635, 0.8952, 0.3227], ["Sr", 0.2837, 0.2659, 0.7389], ["O", 0.6636, 0.9216, 0.9578], ["Ga", 0.5543, 0.6716, 0.3764], ["O", 0.5717, 0.7333, 0.0847], ["Sr", 0.5431, 0.9864, 0.7839], ["O", 0.1603, 0.7296, 0.6562], ["O", 0.7413, 0.3877, 0.5813], ["Sr", 0.8414, 0.2616, 0.0463], ["O", 0.1541, 0.555, 0.8441], ["O", 0.2405, 0.9451, 0.7269], ["O", 0.2598, 0.263, 0.9589], ["Sr", 0.4146, 0.5429, 0.173], ["O", 0.951, 0.7001, 0.7826], ["Ga", 0.718, 0.0634, 0.9588], ["O", 0.1316, 0.1695, 0.6211], ["O", 0.9583, 0.1285, 0.205], ["Ga", 0.4673, 0.1569, 0.4876], ["O", 0.4761, 0.9452, 0.16], ["Ga", 0.5952, 0.7795, 0.935], ["O", 0.7904, 0.6421, 0.1251], ["O", 0.5527, 0.3369, 0.0028], ["O", 0.6602, 0.1123, 0.0978], ["O", 0.9897, 0.4894, 0.6405], ["O", 0.19, 0.6569, 0.4554], ["Ga", 0.1546, 0.9801, 0.3481], ["Ga", 0.111, 0.4623, 0.7326], ["Ga", 0.9184, 0.6241, 0.6538], ["Ga", 0.2941, 0.1993, 0.0999], ["O", 0.3496, 0.4885, 0.9887], ["Ga", 0.9707, 0.8355, 0.2464], ["O", 0.4569, 0.1008, 0.9364], ["O", 0.7033, 0.7136, 0.8605], ["Sr", 0.88, 0.3131, 0.7241], ["O", 0.1778, 0.3553, 0.433], ["O", 0.339, 0.2062, 0.5387], ["Sr", 0.4437, 0.4262, 0.5247], ["Sr", 0.3299, 0.8491, 0.5479], ["Ga", 0.128, 0.8423, 0.7524], ["O", 0.0975, 0.9049, 0.2279], ["O", 0.2075, 0.2817, 0.2], ["Ga", 0.3697, 0.0227, 0.2467], ["O", 0.7166, 0.9136, 0.6829], ["O", 0.4299, 0.1699, 0.1715]]}, "run_times": ["r²SCAN and HSE06 on the channel's crystal in our DFT code (4 atoms): 11 s on 16 vCPUs (Intel Xeon).", "melt, quench and vibrations of the glass with PET-MAD, 6 runs (115 atoms): 1,985 to 2,246 s each on 4 vCPUs (AMD EPYC).", "r²SCAN relaxation of the glass in our DFT code, 6 runs (115 atoms): 296 to 980 s each on 16 vCPUs (AMD EPYC, Intel Xeon).", "levels of the glass in our DFT code, once with HSE06 and twice with dielectric-dependent PBE0, 6 runs (115 atoms): 406 to 691 s each on 16 vCPUs (AMD EPYC, Intel Xeon).", "melt and quench of the insulator on the channel with PET-MAD, 10 runs (292 atoms): 521 to 1,755 s each on 16 vCPUs (AMD EPYC, Intel Xeon).", "r²SCAN relaxation of the stack in our DFT code, 10 runs (382 atoms): 406 to 912 s each on 16 vCPUs (Intel Xeon)."]}